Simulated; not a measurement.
{"title": "On SnF₄(001), one Sn atom takes 1 acnac in exchange for the surface's halide", "sort": "ligand exchange", "process": "A model of a step in thermal atomic layer etching. Materials and reagents are varied systematically, so this pair needn't be a known or workable etch.", "surface": "SnF₄(001). The reacting atom is one of the top Sn atoms, chosen for its low coordination. It starts with 6 F as neighbours, of which 2 F are terminal.", "notation": "Each energy is that of its equation's right side less the left, so it's negative where energy is released. What isn't in square brackets is a gas. acnac is 4-iminopent-2-en-2-olate.", "series": [{"series": "On fluorides and fluorinated surfaces, a metal atom takes 1 acnac in exchange for the surface's halide", "what_changes": "the surface", "here": "SnF₄(001)"}, {"series": "On SnF₄(001), one Sn atom takes 1 of an anionic ligand in exchange for the surface's halide", "what_changes": "the ligand", "here": "acnac"}, {"series": "On SnF₄(001), one Sn atom takes one acnac after another", "what_changes": "their number", "here": 1}], "method": {"slab": "The slab was cut from the crystal, at r²SCAN+rVV10's lattice, as a stoichiometric and nonpolar one whose ending the learned potential PET-MAD chose. Both its sides were relaxed in r²SCAN+rVV10 before its lowest atoms were held. For this record DFT relaxed all but the 40 held atoms of the slab's 150 (Sn₃₀F₁₂₀), in a periodic cell of 12.84 by 12.84 Å at 90° (1.65 nm²) that is 30 Å high.", "dft": "Plane-wave PAW DFT in our DFT code, with a cutoff of 570 eV (around which the plane waves fade out), the Γ point alone, Gaussian smearing of 0.02 eV and a dipole correction. Each gas is one molecule in a box, at the same cutoff. Structures were converged on r²SCAN+rVV10's own forces, to 0.03 eV/Å unless a doubt says otherwise, by our optimiser, in which a learned potential only chooses the next point. Each energy is then a single point with a search for lower electronic states, magnetic ones included. The values in HSE06-D3(BJ), rev-vdW-DF2, RPBE and ωB97M-V are such single points on r²SCAN+rVV10's structures, and not those methods' own minima or saddles. RPBE has no dispersion term, so can put a state that dispersion binds, as it does a large adsorbed molecule, far too high.", "search": "Each changed surface was searched with the potential PET-MAD-S 1.6, learned from r²SCAN without spin, with D3(BJ) added, in 144 to 480 relaxations from random starts, short hot dynamics, ligands placed anew and hops of anions. Only forms in which every ligand is whole and bonded to the reacting atom, and no other metal atom has moved by over 1.6 Å, were counted. Those counts include a deeper search, from new starts and with more moves of anions, for the surface without its Sn atom and 4 F. The vacancy was also searched without the limit on moves, which gained 0.1 eV at most. Molecules' shapes and spins were searched with the learned potential OrbMol-v2. DFT relaxed the lowest one or few of each, and its own lowest is given. A lower form may exist.", "crystal": "The bulk crystal is SnF₄ in the space group I4/mmm, relaxed in r²SCAN+rVV10, with a 6×6×7 mesh of k-points."}, "known_errors": ["This sort missed our check against the temperatures at which chlorosilanes and TiCl₄ begin to etch fluoride powders, which tests only an order. Over 17 cases, the energy of an atom's whole removal from one flat face in r²SCAN+rVV10 put 28 of 38 like pairs (74%) in the measured order, where the mark was 75% and chance gives 50%. Those cases rest on seven slabs, and no other ligand or sort of surface was tested.", "A search with twice the effort and another seed led DFT to a form of one of the changed surfaces over 0.1 eV lower in 11 of 46 repeated cases (by up to 1.33 eV). Those repeats were made without any deeper search. On halides, slabs with 1.5 to 2.1 times the atoms changed 12 cases' energies by 0.076 eV on average (2.1% of their mean size), and by at most 0.22. VASP, on the same structures and where it found the same total moments, changed 26 cases' energies by 0.035 eV on average (1.3% of their mean size), and by at most 0.18. A finer k-mesh changed 24 cases' energies by 0.007 eV on average (0.2% of their mean size), and by at most 0.08.", "With two or more ligands on the atom, one search alone can miss a far lower form. ", "Molecules and crystals passed our check of the changes between like cases, against measured or tabulated enthalpies, which include the vibrations that these energies lack. r²SCAN+rVV10's mean errors, with their shares of the enthalpies' mean size, were 0.17 eV (5%) for 19 sublimations of halides, 0.10 eV (9%) for 13 gaseous dimers and adducts, 0.31 eV (33%) for 9 gas reactions that each exchange two to four F for Cl (half of it from InF₃ alone) and 0.33 eV (35%) for 4 reactions that form gaseous acetylacetonates. In the first two groups its values mostly lie above the enthalpies. On r²SCAN+rVV10's structures the four shares were 4, 8, 50 and 52% in HSE06-D3(BJ); 11, 10, 39 and 46% in rev-vdW-DF2; 43, 42, 41 and 53% in RPBE; 4, 5, 35 and 24% in ωB97M-V.", "Energies are electronic ones, extrapolated to no smearing, with no zero-point, thermal or entropy terms and no spin–orbit coupling. They hold for this slab and coverage, and the slab's size wasn't varied for this case.", "These are differences between minima. No barrier was calculated, nor any decomposition of the ligands, and each gas is the one written molecule, though some would condense or form larger ones."], "values": [{"quantity": "energy to take up the last ligand from its acid", "definition": "[the starting surface] + Hacnac → [the surface with 1 acnac on its Sn atom and 1 F fewer] + HF", "eV": {"r²SCAN+rVV10": -0.79, "HSE06-D3(BJ)": -0.76, "rev-vdW-DF2": -0.79, "RPBE": -0.03, "ωB97M-V": -0.87}, "agreement": "The 4 methods with dispersion agree on the sign, and span 0.11 eV, or 14% of r²SCAN+rVV10's value."}, {"quantity": "energy for the atom to leave with its ligands", "definition": "[the surface with 1 acnac on its Sn atom and 1 F fewer] → [the surface without its Sn atom and 4 F] + SnF₃(acnac)", "eV": {"r²SCAN+rVV10": 4.65, "HSE06-D3(BJ)": 4.11, "rev-vdW-DF2": 3.5, "RPBE": 1.2, "ωB97M-V": 4.47}, "agreement": "The 4 methods with dispersion agree on the sign, and span 1.15 eV, or 25% of r²SCAN+rVV10's value. RPBE, without dispersion, has the same sign as r²SCAN+rVV10."}, {"quantity": "energy for the atom to leave as its plain halide", "definition": "[the starting surface] → [the surface without its Sn atom and 4 F] + SnF₄", "eV": {"r²SCAN+rVV10": 4.56, "HSE06-D3(BJ)": 4.04, "rev-vdW-DF2": 3.28, "RPBE": 1.47, "ωB97M-V": 4.3}, "agreement": "The 4 methods with dispersion agree on the sign, and span 1.28 eV, or 28% of r²SCAN+rVV10's value. RPBE, without dispersion, has the same sign as r²SCAN+rVV10."}, {"quantity": "energy of the whole removal from this site", "definition": "[the starting surface] + Hacnac → [the surface without its Sn atom and 4 F] + SnF₃(acnac) + HF", "eV": {"r²SCAN+rVV10": 3.86, "HSE06-D3(BJ)": 3.36, "rev-vdW-DF2": 2.72, "RPBE": 1.16, "ωB97M-V": 3.59}, "agreement": "The 4 methods with dispersion agree on the sign, and span 1.14 eV, or 30% of r²SCAN+rVV10's value. RPBE, without dispersion, has the same sign as r²SCAN+rVV10."}, {"quantity": "energy of the whole removal from the bulk crystal", "definition": "[one Sn atom's share of the bulk crystal] + Hacnac → SnF₃(acnac) + HF", "eV": {"r²SCAN+rVV10": 1.42, "HSE06-D3(BJ)": 1.06, "rev-vdW-DF2": 0.91, "RPBE": -0.01, "ωB97M-V": 1.26}, "agreement": "The 4 methods with dispersion agree on the sign, and span 0.51 eV, or 36% of r²SCAN+rVV10's value."}], "states": {"about": "All of these are r²SCAN+rVV10's, unless a key names another method. An atom's number is its place in the cell, and a bonded neighbour is any atom within about 1.3 times the sum of the covalent radii. A slab's gap and edges are those of the whole thin slab at its k-points, surface states and underside included, so they aren't the material's own. Where a molecule has no bound empty level, its LUMO is a state of its box. The dipole is the whole cell's, and is positive where its positive end is on top. Numbers differ from state to state. Positions are those of the reacting atom, its ligands and their bonded neighbours, or of the atoms around a vacancy, with the vacuum along +z.", "each": [{"state": "the starting surface", "formula": "Sn₃₀F₁₂₀", "bonded_neighbours_Å": {"Sn13": "F79 1.87, F80 1.89, F78 2.03, F83 2.03, F117 2.03, F92 2.03"}, "bonds_that_tie_it_to_the_surface_Å": {"Sn13": [2.03, 2.03, 2.03, 2.03]}, "bader_charges_e": {"Sn13": 2.87}, "gap_eV": {"r²SCAN+rVV10": 4.47, "HSE06-D3(BJ)": 5.94}, "band_edges_from_the_vacuum_eV": {"r²SCAN+rVV10": {"highest_filled": -11.32, "lowest_empty": -6.85}, "HSE06-D3(BJ)": {"highest_filled": -12.55, "lowest_empty": -6.61}}, "dipole_e_Å": 0.0, "positions_Å": "Sn13 6.42 0.00 15.54; F78 7.06 1.93 15.56; F79 6.42 0.00 17.41; F80 6.42 0.00 13.65; F83 8.35 -0.64 15.56; F92 5.78 -1.93 15.56; F117 4.49 0.64 15.56"}, {"state": "the surface with 1 acnac on its Sn atom and 1 F fewer", "formula": "Sn₃₀C₅H₈NOF₁₁₉", "other_starts_relaxed_by_dft_lie_higher_by_eV": [0.0, 0.5, 0.51], "bonded_neighbours_Å": {"Sn13": "F79 1.90, F91 2.12, F116 2.12, F82 2.17, F78 2.18, N156 2.04, O150 2.09"}, "bonds_that_tie_it_to_the_surface_Å": {"Sn13": [2.12, 2.12, 2.17, 2.18]}, "ligands'_bonds_to_metal_atoms_Å": ["acnac: O150–Sn13 2.09, N156–Sn13 2.04"], "rise_from_its_starting_place_Å": 0.38, "bader_charges_e": {"Sn13": 2.73, "O150": -1.23, "N156": -1.32, "sum over the ligands": -0.37}, "gap_eV": {"r²SCAN+rVV10": 1.53, "HSE06-D3(BJ)": 2.28}, "band_edges_from_the_vacuum_eV": {"r²SCAN+rVV10": {"highest_filled": -6.9, "lowest_empty": -5.37}, "HSE06-D3(BJ)": {"highest_filled": -7.4, "lowest_empty": -5.11}}, "dipole_e_Å": 1.35, "positions_Å": "Sn13 6.28 -0.08 15.92; F78 7.10 1.87 15.40; F79 6.14 -0.17 14.03; F82 8.34 -0.59 15.47; F91 6.29 -2.19 15.69; F116 4.59 1.18 15.67; O150 4.77 -0.84 17.14; C151 4.68 -0.81 18.43; C152 3.46 -1.44 18.99; C153 5.62 -0.25 19.28; C154 6.82 0.36 18.90; C155 7.74 0.93 19.93; N156 7.22 0.46 17.65; H157 3.43 -1.38 20.07; H158 2.58 -0.94 18.57; H159 3.41 -2.48 18.67; H160 5.41 -0.28 20.34; H161 7.35 0.80 20.94; H162 8.72 0.46 19.86; H163 7.88 2.00 19.73; H164 8.11 0.94 17.52"}, {"state": "Hacnac", "formula": "C₅H₉NO", "bonded_neighbours_Å": {"H1": "N8 1.02"}, "bader_charges_e": {"H1": 0.51, "O2": -1.21, "N8": -1.28}}, {"state": "HF", "formula": "HF", "bonded_neighbours_Å": {"H1": "F2 0.92"}, "bader_charges_e": {"H1": 0.72, "F2": -0.72}}, {"state": "the surface without its Sn atom and 4 F", "formula": "Sn₂₉F₁₁₆", "other_starts_relaxed_by_dft_lie_higher_by_eV": [0.0, 0.07, 0.16], "bonded_neighbours_Å": {"F82": "Sn4 1.90", "F78": "Sn21 1.90", "F77": "Sn10 1.86", "F79": "Sn20 1.90", "Sn21": "F113 1.88, F78 1.90, F114 1.92, F123 2.08, F112 2.10, F143 2.13", "Sn15": "F92 1.86, F93 1.88, F102 2.00, F124 2.01, F91 2.04", "Sn10": "F77 1.86, F70 1.88, F67 2.00, F68 2.01, F69 2.04", "Sn20": "F105 1.89, F79 1.90, F111 2.02, F75 2.03, F99 2.04, F110 2.04"}, "gap_eV": {"r²SCAN+rVV10": 3.42, "HSE06-D3(BJ)": 4.88}, "dipole_e_Å": 0.05, "positions_Å": "Sn10 7.72 16.62 15.20; Sn15 5.11 9.08 15.18; Sn20 5.14 15.41 11.73; Sn21 2.71 14.12 15.61; F77 7.22 15.30 16.40; F78 4.50 13.52 15.63; F79 5.30 15.49 13.62; F82 8.34 12.18 15.63"}, {"state": "SnF₃(acnac)", "formula": "SnC₅H₈NOF₃", "bonded_neighbours_Å": {"Sn1": "F2 1.90, F4 1.90, F3 1.93, N11 2.07, O5 2.08"}, "bader_charges_e": {"Sn1": 2.66, "F2": -0.72, "F3": -0.74, "F4": -0.72, "O5": -1.23, "N11": -1.34}, "homo_lumo_gap_eV": {"r²SCAN+rVV10": 3.73, "HSE06-D3(BJ)": 4.53}, "positions_Å": "Sn1 7.57 10.16 8.45; F2 8.24 11.94 8.40; F3 6.68 10.21 6.74; F4 6.01 9.89 9.51; O5 8.72 9.85 10.16; C6 9.62 8.97 10.41; C7 10.22 9.07 11.78; C8 10.05 7.99 9.52; C9 9.58 7.81 8.22; C10 10.15 6.71 7.37; N11 8.64 8.56 7.66; H12 9.42 8.98 12.52; H13 10.97 8.30 11.95; H14 10.66 10.05 11.90; H15 10.82 7.32 9.86; H16 10.88 6.12 7.92; H17 9.35 6.05 7.02; H18 10.64 7.14 6.50; H19 8.38 8.32 6.71"}, {"state": "SnF₄", "formula": "SnF₄", "bonded_neighbours_Å": {"Sn1": "F5 1.88, F4 1.88, F2 1.88, F3 1.88"}, "bader_charges_e": {"Sn1": 2.72, "F5": -0.68}}]}, "run_times": ["r²SCAN+rVV10 relaxation in our DFT code, with the learned potential PET-MAD choosing the steps, 14 runs (145 to 164 atoms): 55 to 263 s each on 16 vCPUs (AMD EPYC, Intel Xeon).", "r²SCAN+rVV10 single point in our DFT code, with a search for lower electronic states, 14 runs (145 to 164 atoms): 74 to 387 s each on 16 vCPUs (AMD EPYC, AMD EPYC 9755, Intel Xeon, Intel Xeon 6975P-C).", "search for low forms with the learned potential PET-MAD and D3(BJ), 5 runs (145 to 164 atoms): 1,946 to 8,498 s each on 16 vCPUs (AMD EPYC, Intel Xeon).", "search for low forms with the learned potential PET-MAD and D3(BJ) (150 atoms): 3,029 s on 32 vCPUs (AMD EPYC).", "rev-vdW-DF2 single point in our DFT code, with a search for lower electronic states, 4 runs (145 to 164 atoms): 54 to 119 s each on 16 vCPUs (AMD EPYC).", "RPBE single point in our DFT code, with a search for lower electronic states, 4 runs (145 to 164 atoms): 41 to 105 s each on 16 vCPUs (AMD EPYC).", "HSE06-D3(BJ) single point in our DFT code, with a search for lower electronic states, 2 runs (145 to 150 atoms): 19 to 20 s each on one H200.", "ωB97M-V single point in our DFT code, with a search for lower electronic states, 2 runs (145 to 150 atoms): 34 to 40 s each on one H200.", "HSE06-D3(BJ) single point in our DFT code, with a search for lower electronic states (164 atoms): 22 s on one H100.", "ωB97M-V single point in our DFT code, with a search for lower electronic states (164 atoms): 55 s on one H100.", "search for a molecule's low forms with the learned potential OrbMol-v2, 4 runs (2 to 19 atoms): 13 to 125 s each on 8 vCPUs (AMD EPYC, Intel Xeon).", "r²SCAN+rVV10 relaxation of a molecule in our DFT code, with the learned potential OrbMol-v2 choosing the steps, 4 runs (2 to 19 atoms): 12 to 33 s each on 16 vCPUs (AMD EPYC).", "r²SCAN+rVV10 single point of a molecule in our DFT code, with a search for lower electronic states, 3 runs (2 to 16 atoms): 32 to 53 s each on 8 vCPUs (AMD EPYC).", "rev-vdW-DF2 single point of a molecule in our DFT code, with a search for lower electronic states, 3 runs (2 to 16 atoms): 18 to 33 s each on 8 vCPUs (AMD EPYC).", "RPBE single point of a molecule in our DFT code, with a search for lower electronic states, 3 runs (2 to 16 atoms): 9 to 18 s each on 8 vCPUs (AMD EPYC).", "HSE06-D3(BJ) single point of a molecule in our DFT code, with a search for lower electronic states, 2 runs (5 to 16 atoms): 10 to 19 s each on one H200.", "ωB97M-V single point of a molecule in our DFT code, with a search for lower electronic states, 2 runs (5 to 16 atoms): 13 to 20 s each on one H200.", "HSE06-D3(BJ) single point of a molecule in our DFT code, with a search for lower electronic states (2 atoms): 19 s on 8 vCPUs (AMD EPYC).", "ωB97M-V single point of a molecule in our DFT code, with a search for lower electronic states (2 atoms): 66 s on 8 vCPUs (AMD EPYC).", "r²SCAN+rVV10 single point of a molecule in our DFT code, with a search for lower electronic states (19 atoms): 123 s on 16 vCPUs (Intel Xeon 6975P-C).", "rev-vdW-DF2 single point of a molecule in our DFT code, with a search for lower electronic states (19 atoms): 59 s on 16 vCPUs (Intel Xeon Platinum 8375C).", "RPBE single point of a molecule in our DFT code, with a search for lower electronic states (19 atoms): 35 s on 16 vCPUs (Intel Xeon).", "HSE06-D3(BJ) single point of a molecule in our DFT code, with a search for lower electronic states (19 atoms): 12 s on one H100.", "ωB97M-V single point of a molecule in our DFT code, with a search for lower electronic states (19 atoms): 23 s on one H100.", "HSE06-D3(BJ) single point in our DFT code, with a search for lower electronic states (145 atoms): 587 s on 16 vCPUs (Intel Xeon 6975P-C).", "ωB97M-V single point in our DFT code, with a search for lower electronic states (145 atoms): 1,337 s on 16 vCPUs (AMD EPYC).", "r²SCAN+rVV10 single point of the bulk crystal in our DFT code, with a search for lower electronic states (5 atoms): 7 s on 16 vCPUs (AMD EPYC).", "rev-vdW-DF2 single point of the bulk crystal in our DFT code, with a search for lower electronic states (5 atoms): 5 s on 16 vCPUs (AMD EPYC).", "RPBE single point of the bulk crystal in our DFT code, with a search for lower electronic states (5 atoms): 6 s on 16 vCPUs (AMD EPYC).", "HSE06-D3(BJ) single point of the bulk crystal in our DFT code, with a search for lower electronic states (5 atoms): 16 s on one H200.", "ωB97M-V single point of the bulk crystal in our DFT code, with a search for lower electronic states (5 atoms): 18 s on one H100."]}